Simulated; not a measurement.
{"formula": "Ca2GeSiN4", "space_group": "I-4", "property": "relaxed structure and formation energy", "method": {"name": "r²SCAN", "program": "dft", "known_error": "On compounds other than oxides and halides in our tests, it missed measured formation enthalpies by 0.06 eV per atom and volumes by 1.6% on average. Its competing phases and elements may have used any of our builds. Put on one zero, their energies agreed within 0.13 meV per atom in nine of ten, but about one magnetic run in fifty ended in another state."}, "notes": ["The hull is built from a list of measured and predicted phases of these elements, in the same method. Most of those were relaxed by a learned potential and then loosely by DFT, which in a few left the potential's cell as it was.", "A label such as Ca1 counts that element's sites, in the structure's order.", "The gap in r²SCAN is typically 20 to 30% too narrow, by our tests."], "caution": "Some of these results are doubtful; see the notes after them.", "values": {"formation_energy_eV_per_atom": -1.113, "energy_above_hull_meV_per_atom": 16, "cohesive_energy_eV_per_atom": 5.1, "band_gap_eV": 4.31, "gap_is_direct": true, "least_direct_gap_eV": 4.31, "density_g_per_cm3": 3.92, "volume_Å3_per_atom": 12.54, "magnetic_order": "none", "dimensions_of_bonding": 3, "is_polar": false, "nearest_neighbours_Å": {"Si–N": 1.76, "Ge–N": 1.86, "Ca–N": 2.4}, "neighbours": {"Ca1": "8 N (4 at 2.40 and 4 at 3.08 Å)", "Ca2": "8 N (4 at 2.44 and 4 at 3.09 Å)", "Ge": "4 N at 1.86 Å [GeN₄ tetrahedron, angles 104 to 121°]", "Si": "4 N at 1.76 Å [SiN₄ tetrahedron, angles 104 to 122°]", "N": "1 Si at 1.76 Å, 1 Ge at 1.86 Å (Si–N–Ge 124°) and 4 Ca (2 at 2.40 to 2.44 and 2 at 3.08 to 3.09 Å)"}, "shortest_distances_of_other_pairs_Å": {"Ca–Ca": 3.2, "Ca–Ge": 3.2, "Ca–Si": 3.2, "Ge–Si": 3.2}, "lowest_mixture_of_other_formulas": [{"formula": "CaSiN2", "space_group": "P2_12_12_1", "share_of_atoms": 0.5, "formation_energy_eV_per_atom": -1.449, "structure_is_from": "our own calculations"}, {"formula": "CaGeN2", "space_group": "Pca2_1", "share_of_atoms": 0.5, "formation_energy_eV_per_atom": -0.807, "structure_is_from": "our own calculations"}], "energy_above_that_mixture_meV_per_atom": 15}, "structure": {"cell": {"a": 5.327, "c": 7.068}, "sites": [["Ca", "2a", 0, 0, 0], ["Ca", "2c", 0, 0.5, 0.25], ["Ge", "2b", 0, 0, 0.5], ["Si", "2d", 0, 0.5, 0.75], ["N", "8g", 0.1591, 0.2599, 0.6295]], "relaxed_in": "r²SCAN", "before_relaxation": {"source": "a calculated one from the Open Quantum Materials Database", "space_group": "I-4", "cell": {"a": 5.336, "c": 7.077}, "sites": [["Ca", "2a", 0, 0, 0], ["Ca", "2c", 0, 0.5, 0.25], ["Ge", "2b", 0, 0, 0.5], ["Si", "2d", 0, 0.5, 0.75], ["N", "8g", 0.162, 0.26, 0.6299]]}}, "notes_on_the_results": {"notes": ["A learned potential took the relaxation's first steps, and DFT finished it. Its relaxation looked for no distortion of lower symmetry, except any that an order of spins or orbitals brings. A separate calculation of its harmonic phonons, in the same method, gave an imaginary mode. That may mean that the crystal would distort at 0 K. These values are for the structure as given.", "Through its 8 N, Ca1 shares faces with 4 Ca, edges with 2 Ge and 4 Si, and corners with 12 Ca and 4 Ge. Through its 8 N, Ca2 shares faces with 4 Ca, edges with 4 Ge and 2 Si, and corners with 12 Ca and 4 Si. Through its 4 N, Ge shares edges with 6 Ca, and corners with 4 Ca and 4 Si. Through its 4 N, Si shares edges with 6 Ca, and corners with 4 Ca and 4 Ge.", "The formation energy is relative to fcc Ca, diamond Ge, diamond Si and N₂ molecules.", "The crystal lies 16 meV per atom above another structure of this formula, one from our own calculations in space group Pc. That structure has a formation energy of −1.128 eV per atom and 12.9 Å³ per atom, and is listed with 16 atoms in its primitive cell. On its own mesh of k-points, that structure's gap is 3.3 eV in r²SCAN.", "The CaSiN₂ in the mixture lies 14 meV per atom below a measured form, which is in space group Pbca (COD 4311197).", "No moments survive from a start with parallel spins.", "The band gap is direct, at Γ."]}, "run_times": {"relaxation_and_ground_state": ["The learned potential PET-MAD, first guess at the structure, which DFT may not use (8 atoms): 17 s on 4 vCPUs (AMD EPYC).", "r²SCAN single point, 2 runs (8 atoms): 9 s (108 k-points, spin-polarised) and 9 s (7×7×7 k-mesh) on 4 vCPUs (AMD EPYC).", "r²SCAN relaxation (8 atoms, 108 k-points, 6 steps): 11 s on 4 vCPUs (AMD EPYC).", "r²SCAN single point with band energies, 2 runs (8 atoms, 108 k-points): 6 s (bands at 6 k-points) and 9 s (bands at 78 k-points) on 4 vCPUs (AMD EPYC).", "Together these used 4.1 vCPU-minutes."]}}